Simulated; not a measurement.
{"formula": "Mn3SiS2F6", "space_group": "C2", "property": "electric field gradients and quadrupole couplings", "method": {"name": "r²SCAN+U (U = 1.7 eV on Mn)", "program": "dft", "known_error": "In our tests on 74 crystals, none a known magnet or with a U, 83 quadrupole couplings lay typically 10% from the measured ones, but small ones can be far off, and in four salts with nearly degenerate d orbitals Fe's Mössbauer splittings were mostly 1.6 to 3 times too large."}, "notes": ["The gradients are for atoms at rest. Vzz is the tensor's principal value of largest size. A coupling is the size of eQVzz/h, for the isotope's tabulated quadrupole moment Q (Stone, IAEA, INDC(NDS)-0833, 2021). A site's number counts its element's sites in the structure's order.", "The gradients are those of the magnetic state, whose order, uneven filling of the orbitals or slight distortion can give a site a gradient or an asymmetry that the structure's symmetry forbids. Where it makes a site's atoms differ, the largest is given. An NQR line leaves out the hyperfine field of that order, which would split it.", "The remaining notes are on the crystal's structure and ground state.", "In our tests on five chlorides and bromides, the gap in r²SCAN with a U was up to 1.5 eV too narrow. We have tested no fluoride, whose gap may be several eV too narrow.", "r²SCAN+U can choose the wrong magnetic order, or give one to a crystal that really has none."], "structure": {"cell": {"a": 12.773, "b": 6.106, "c": 4.381, "beta": 94.23}, "sites": [["Mn", "2a", 0, 0, 0], ["Mn", "4c", 0.2402, 0.1722, 0.7334], ["Si", "2b", 0, 0.5191, 0.5], ["S", "4c", 0.1829, 0.0309, 0.2181], ["F", "4c", 0.0531, 0.7182, 0.7335], ["F", "4c", 0.0545, 0.3184, 0.7317], ["F", "4c", 0.1086, 0.518, 0.3042]], "relaxed_in": "r²SCAN+U (U = 1.7 eV on Mn)", "starting_structure": "a calculated one from the Open Quantum Materials Database"}, "values": {"sites": {"Mn1": {"Vzz_1e21_V_per_m2": -8.72, "asymmetry": 0.56, "Vzz_axis": "towards a neighbouring S", "isotope": "55Mn", "quadrupole_coupling_size_MHz": 69.6, "highest_NQR_line_MHz": 19.8}, "Mn2": {"Vzz_1e21_V_per_m2": 5.95, "asymmetry": 0.09, "Vzz_axis": "at 13° to its shortest bond (to F)", "isotope": "55Mn", "quadrupole_coupling_size_MHz": 47.5, "highest_NQR_line_MHz": 14.2}, "Si": {"Vzz_1e21_V_per_m2": 0.53, "asymmetry": 0.53}, "S": {"Vzz_1e21_V_per_m2": 3.05, "asymmetry": 0.64, "isotope": "33S", "quadrupole_coupling_size_MHz": 5.12, "highest_NQR_line_MHz": 2.73}, "F1": {"Vzz_1e21_V_per_m2": 13.3, "asymmetry": 0.19}, "F2": {"Vzz_1e21_V_per_m2": 12.7, "asymmetry": 0.31}, "F3": {"Vzz_1e21_V_per_m2": 13.9, "asymmetry": 0.1}}}, "ground_state": {"method": "r²SCAN+U", "program": "dft", "energy_above_hull_meV_per_atom": 59, "magnetic_order": "antiferromagnetic"}, "notes_on_the_results": {"notes": ["By Löwdin's projections, Mn1's d orbitals hold 5.19 electrons, and dxy + dx²−y² − (dxz + dyz)/2 − dz² is −0.08, with z along the axis of Vzz; Mn2's d orbitals hold 5.24 electrons, and dxy + dx²−y² − (dxz + dyz)/2 − dz² is +0.06, with z along the axis of Vzz. These counts move charge from anions to cations, so they compare only between sites with like neighbours, and to about 0.03 electron. A positive imbalance makes Vzz more positive, but uneven p orbitals, which aren't counted, often outweigh it.", "The remaining notes are on the crystal's structure and ground state.", "The crystal's relaxation began in space group P-3m1 with 12 atoms in the primitive cell, and didn't keep that symmetry."]}, "run_times": {"this_property": ["r²SCAN+U single point with electric field gradients (24 atoms, 144 k-points, spin-polarised): 7.5 min on 4 vCPUs (Intel Xeon).", "r²SCAN+U single point (24 atoms, 144 k-points, spin-polarised): 8.1 min on 4 vCPUs (Intel Xeon).", "Together these used 62 vCPU-minutes."]}}